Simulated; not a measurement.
{"formula": "Rb2KPdO2", "space_group": "Pnnm", "property": "magnetic ordering temperature, exchange couplings and magnons", "method": {"name": "r²SCAN+rVV10 fit to collinear orders' energies, with a classical Monte Carlo", "program": "The DFT code and UppASD 6.0.2", "known_error": "On insulators in our tests, it came within a quarter of the measured ordering temperature for 8 of 17, and was mostly too high."}, "notes": ["These values belong to the calculated collinear order, which may well not be the real one, and another order would have others.", "The couplings are from the energies of collinear orders, with the relaxed crystal held. 11 runs were made, in cells of up to 24 atoms. The k-meshes have 36 to 60 points.", "The Curie–Weiss temperature is much rougher than an ordering temperature, and can have the wrong sign where couplings compete.", "A coupling's neighbours are the number of such pairs that an atom of its first site has, on average.", "With the same couplings, quantum spins S would have mean-field and Curie–Weiss temperatures (S + 1)/S times as large as these classical ones.", "The remaining notes are on the crystal's structure and ground state.", "Without a U, the gap in r²SCAN+rVV10 of a compound with moments on an open d shell can be several times too narrow.", "r²SCAN+rVV10 can choose the wrong magnetic order, or give one to a crystal that really has none."], "caution": "Some of these results are doubtful; see the notes after them.", "structure": {"cell": {"a": 5.994, "b": 10.816, "c": 4.311}, "sites": [["Rb", "4g", 0.3793, 0.2393, 0], ["K", "2a", 0, 0, 0], ["Pd", "2c", 0, 0.5, 0], ["O", "4g", 0.2644, 0.6045, 0]], "relaxed_in": "r²SCAN+rVV10", "starting_structure": "a calculated one from the Alexandria database"}, "values": {"neel_temperature_K": 4.1, "mean_field_temperature_K": 9.3, "curie_weiss_temperature_K": -6.3, "model_keeps_the_order": true, "magnon_bandwidth_meV": 5.1, "fastest_magnon_speed_km_per_s": 2.7, "mean_spins_with_what_they_induce_μB": {"Pd": 1.0}, "chief_couplings": [{"pair": "Pd–Pd", "distance_Å": 4.31, "neighbours": 2, "spins": "opposed", "J_meV": -0.83}, {"pair": "Pd–Pd", "distance_Å": 5.99, "neighbours": 2, "spins": "opposed", "J_meV": -0.18}, {"pair": "Pd–Pd", "distance_Å": 6.55, "neighbours": 8, "spins": "half opposed", "J_meV": 0.0}, {"pair": "Pd–Pd", "distance_Å": 7.38, "neighbours": 4, "spins": "parallel", "J_meV": 0.1}]}, "ground_state": {"method": "r²SCAN+rVV10", "program": "dft", "energy_above_hull_meV_per_atom": 85, "magnetic_order": "antiferromagnetic"}, "notes_on_the_results": {"notes": ["They are fitted to E = −Σ J e·e over pairs of unit vectors, so a positive J favours parallel spins. There are 4 couplings, out to 7.4 Å, which take in those of longer bonds. The fit misses the energies by 0.00 meV per spin, where those energies span 2.0 meV per spin.", "All of one atom's couplings add up to: Pd +2.41 meV. In such a sum each counts as positive where it favours this order. In the model, parallel spins lie 2.0 meV per spin above this order, with the structure held.", "In the model this order is stable against every small turn, so no spiral, canting or other order lies lower.", "In one direction its order has next to no stiffness, since its layers or chains are hardly coupled or since couplings cancel, and a lone layer or chain of such spins never quite orders. So the Monte Carlo's figure is only an estimate: the temperature at which the order spreads across the finite sample that was simulated, or across one of its layers. Whether and where the real crystal orders would depend on its anisotropy and on quantum fluctuations, which are left out.", "The magnons are from linear spin-wave theory without anisotropy. The long waves' speed in the slowest direction couldn't be settled.", "The remaining notes are on the crystal's structure and ground state.", "A non-collinear magnetic order, of which none was calculated, is likely to be lower."]}, "run_times": {"this_property": ["r²SCAN+rVV10 single point, 10 runs (spin-polarised): from 8 s (12 atoms, 60 k-points) to 36 s (24 atoms, 40 k-points) on 16 vCPUs (Intel Xeon), summing to 3.3 min.", "r²SCAN+rVV10 single point (12 atoms, 60 k-points, spin-polarised): 18 s on 4 vCPUs (Intel Xeon).", "UppASD, classical Heisenberg Monte Carlo temperature scan with the model's ground state and spin waves (4 spins and 32 couplings per cell, supercells of some thousands of spins): 31 s on 16 vCPUs (AMD EPYC).", "Together these used 62 vCPU-minutes."]}}